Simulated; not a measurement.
{"formula": "Fe7Al2", "space_group": "P-3m1", "property": "orbital make-up of the electronic states", "method": {"name": "r²SCAN, with Löwdin's projections of the states", "program": "our DFT code", "known_error": "In our tests on 61 crystals, our DFT code and VASP agreed within 0.05 eV on a centre and 1 point on a share nine times in ten, but another choice of orbitals often changes a share by 10 to 60% of itself, and typically moves a centre by 0.1 eV, or by 0.3 for an early metal's d and 0.7 for a metal's p."}, "notes": ["Our DFT code projects the states on free atoms' orbitals, made orthogonal by Löwdin's method, and our own script averages over energy, so counts and shares are approximate.", "A shell's centre is the mean energy of the middle 80% of its filled states, over all its element's atoms, and its marks are the means around their 10% and 90% points. Its count includes its share of the bonds, so a formally empty shell has one too.", "Energies are from the Fermi level, and states are counted down to −12 eV, or −17 for Al 3p. A shell may have gaps between its marks, so its centre is a mean and needn't be a level. Weight in a distant band can pull a mark far out, and the centre too.", "Densities of states are of both spins, and are converged to about 5%, except beside narrow peaks and in dips. Those at the Fermi level are averaged over about 0.1 eV, so beside a steep edge they take in its tail.", "The rest of the states lies in shells that aren't named, such as most elements' outer s, or in no orbital, as between the atoms. Most metals' empty p shells aren't projected on, so their neighbours' counts and shares take in part of that weight.", "The remaining notes are on the crystal's structure and ground state.", "r²SCAN puts the magnetic metals Cr, Fe and Co too low in energy beside many of their compounds, so one that has been made can seem unstable, most of all where that element is among its competing phases.", "r²SCAN can give a metal moments that are too large, or that the real one lacks, and can choose the wrong order."], "structure": {"cell": {"a": 4.098, "c": 7.458}, "sites": [["Fe", "1a", 0, 0, 0], ["Fe", "2c", 0, 0, 0.3398], ["Fe", "2d", "1/3", "2/3", 0.1058], ["Fe", "2d", "1/3", "2/3", 0.4315], ["Al", "2d", "1/3", "2/3", 0.7704]], "relaxed_in": "r²SCAN", "starting_structure": "a guess, made by putting other elements into another crystal's structure, and relaxing or resizing it with learned potentials"}, "values": {"filled_shells": {"Fe 3d": {"electrons_per_atom": 6.8, "centre_eV": -2.48, "lower_mark_eV": -4.5, "upper_mark_eV": -0.9}, "Al 3p": {"electrons_per_atom": 2.7, "centre_eV": -3.66, "lower_mark_eV": -6.4, "upper_mark_eV": -1.1}}, "states_at_the_fermi_level_per_eV_per_atom": 0.54, "mean_states_per_eV_per_atom_in_ranges_from_the_fermi_level": {"−1.5 to 0 eV": 1.07, "−0.3 to 0 eV": 0.5, "0 to 0.3 eV": 0.48, "0 to 1.5 eV": 0.52}, "shares_at_the_fermi_level_percent": {"Fe 3d": 80, "Al 3p": 9, "the rest": 11}, "states_at_the_fermi_level_per_eV_per_atom_of_its_element": {"Fe 3d": 0.56, "Al 3p": 0.22}}, "ground_state": {"method": "r²SCAN", "program": "our DFT code", "energy_above_hull_meV_per_atom": 9, "magnetic_order": "ferromagnetic"}, "notes_on_the_results": {"notes": ["Within 1.5 eV of the Fermi level the density of states, per eV and atom and averaged over about 0.1 eV, is highest (2.08) at −1.35 eV. It stays above half of that from −2.18 to −0.88 eV. Within 1.5 eV of the Fermi level it is lowest (0.30) at +1.20 eV."]}, "run_times": {"this_property": ["Our DFT code, r²SCAN single point with density of states (9 atoms, 500 k-points, 3,249-point k-mesh for the density of states, spin-polarised): 25 s on 16 vCPUs (AMD EPYC)."]}}